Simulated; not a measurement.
{"formula": "Yb2Ru2O7", "space_group": "Fd-3m", "property": "lattice thermal conductivity", "of": {"temperature_K": 300}, "method": {"name": "the phonons' Boltzmann equation with three-phonon, four-phonon and isotope scattering but none by electrons or spins, and wave-like tunnelling between branches, on forces from r²SCAN", "program": "The DFT code, phono3py 4.13 and FourPhonon 1.3, with our own scripts for the force constants", "known_error": "In our test on six metals, against the lattice's part in published calculations that have the electrons' scattering, three came within 15% and three were about 2 to 4 times too high, and four carbides and nitrides that we checked for their high values were 4 to 9 times too high."}, "notes": ["The crystal is taken as perfectly ordered, and any mixing of its elements on one kind of site, as in a solid solution, would usually lower the conductivity, and greatly if their masses differ widely.", "The conductivity is a mean over directions, for the perfect lattice as it is at 0 K, whether or not that survives to this temperature.", "The force constants were fitted to the forces in 32 randomly displaced supercells, without the long-range forces of Born charges, which need a gap.", "In r²SCAN the crystal has no gap, or one of under 0.1 eV. Heat that electrons carry, which is most of a good metal's, is left out, and so is their scattering of phonons. In our test, InAs, InSb and black phosphorus, whose calculated gaps are under 0.1 eV, came within 13% of their measured conductivities. Cu, TiC and θ-TaN came within 15% of the lattice's part in published calculations that have that scattering, but W was 4 times as high. Al was about 2 to 3.5 times as high as published even without it. TiN, HfN, TaC and NbC, which were checked for their high values, were 4 to 9 times as high as published lattice parts.", "The strongest bonds set the cubic forces' share, which says little of a loosely held atom.", "The carriers' medians are weighted by the heat that each mode carries, and that of the free path needn't be the product of the other two. These medians follow whichever modes still carry the heat, so more scattering can raise them.", "Branches are counted from the lowest at each wavevector.", "The phonons' mesh has 343 wavevectors, and a listed mode's share of the heat is that of all its equivalent wavevectors together. The modes nearest Γ also stand for the longer waves that the mesh misses, so their shares, and those of the lowest frequencies, depend on the mesh.", "Tunnelling between branches is in the conductivity, and is left out of the shares of the heat and of the medians.", "The heat capacity and the diffusivity too are the vibrations' alone.", "The supercells' electrons are smeared by 0.2 eV, which weakens any anomaly that comes from the Fermi surface.", "Wavevectors q are in the reciprocal axes of the conventional cell.", "The values leave out spin–orbit coupling.", "The remaining notes are on the crystal's structure and ground state.", "r²SCAN binds trivalent Yb too weakly, by about 0.6 eV for each Yb atom beyond its usual error, and divalent YbCl₂ by 0.4, in our tests against measurement. It also puts Yb's filled 4f levels too high, which narrows the gap of a compound of divalent Yb or closes it.", "The magnetic orders were compared without spin–orbit coupling, which is strong on Ru, and can change which is lowest.", "r²SCAN can give a metal moments that are too large, or that the real one lacks, and can choose the wrong order."], "caution": "Some of these results are doubtful; see the notes after them.", "structure": {"origin_choice": 2, "cell": {"a": 10.084}, "sites": [["Yb", "16c", 0, 0, 0], ["Ru", "16d", 0.5, 0.5, 0.5], ["O", "8a", 0.125, 0.125, 0.125], ["O", "48f", 0.4139, 0.125, 0.125]], "relaxed_in": "r²SCAN", "starting_structure": "a calculated one from the Materials Project"}, "values": {"conductivity_W_per_m_K": 4.5, "isotopically_pure_conductivity_W_per_m_K": 4.5, "conductivity_in_100_nm_grains_W_per_m_K": 2.7, "frequency_below_which_heat_is_carried_in_100_nm_grains_cm-1": {"50%": 60, "90%": 267}, "percent_of_heat_by_the_lowest_three_branches_in_100_nm_grains": 61, "lattice_thermal_diffusivity_mm2_per_s": 1.6, "isochoric_heat_capacity_MJ_per_m3_K": 2.79, "heat_carriers": {"median_free_path_nm": 110, "median_speed_km_per_s": 3.1, "median_lifetime_ps": 20, "percent_of_heat_capacity_that_carries_half_the_heat": 0.24}, "frequency_below_which_heat_is_carried_cm-1": {"50%": 49, "90%": 189}, "percent_of_heat_by_frequency_cm-1": {"0 to 50": 59, "50 to 100": 24, "100 to 150": 4, "150 to 200": 5, "200 to 250": 2, "250 to 300": 1, "over 300": 5}, "percent_of_heat_by_branch": {"1": 31, "2": 28, "3": 18, "4": 0, "5": 1, "6": 3, "7 to 66": 19}, "modes_that_carry_the_most_heat": [{"branch": 2, "at": "q = (1/7, 1/7, 1/7)", "equivalent_wavevectors": 8, "frequency_cm-1": 27, "speed_km_per_s": 3.1, "lifetime_ps": 73, "percent_of_heat": 12.1}, {"branch": 1, "at": "q = (1/7, 1/7, 1/7)", "equivalent_wavevectors": 8, "frequency_cm-1": 27, "speed_km_per_s": 3.1, "lifetime_ps": 73, "percent_of_heat": 12.1}, {"branch": 3, "at": "q = (1/7, 1/7, 1/7)", "equivalent_wavevectors": 8, "frequency_cm-1": 49, "speed_km_per_s": 5.5, "lifetime_ps": 22, "percent_of_heat": 10.9}, {"branch": 3, "at": "q = (2/7, 0, 0)", "equivalent_wavevectors": 6, "frequency_cm-1": 56, "speed_km_per_s": 5.2, "lifetime_ps": 23, "percent_of_heat": 7.2}, {"branch": 1, "at": "q = (2/7, 2/7, 0)", "equivalent_wavevectors": 12, "frequency_cm-1": 42, "speed_km_per_s": 2.7, "lifetime_ps": 39, "percent_of_heat": 5.7}, {"branch": 2, "at": "q = (2/7, 0, 0)", "equivalent_wavevectors": 6, "frequency_cm-1": 31, "speed_km_per_s": 3.1, "lifetime_ps": 36, "percent_of_heat": 4.1}, {"branch": 1, "at": "q = (2/7, 0, 0)", "equivalent_wavevectors": 6, "frequency_cm-1": 31, "speed_km_per_s": 3.1, "lifetime_ps": 36, "percent_of_heat": 4.1}, {"branch": 1, "at": "q = (3/7, 1/7, 1/7)", "equivalent_wavevectors": 24, "frequency_cm-1": 49, "speed_km_per_s": 2.6, "lifetime_ps": 16, "percent_of_heat": 3.8}], "heat_capacity_weighted_anharmonic_linewidth_percent_of_frequency": 2.9, "cubic_forces_at_classical_thermal_displacements_percent_of_harmonic": 15, "four_phonon_percent_of_heat_carrying_phonons_scattering": 5, "tunnelling_percent_of_conductivity": 9}, "ground_state": {"method": "r²SCAN", "program": "dft", "energy_above_hull_meV_per_atom": 0, "magnetic_order": "antiferromagnetic", "kind_of_order_is_decided_in_this_method": false}, "notes_on_the_results": {"notes": ["Its phonons live so long that scattering by electrons, which is left out, may well dominate. So the conductivity may be several times too high, and fall too fast with temperature.", "The forces are those of the antiferromagnetic state that was calculated, at 0 K. Its spins then have less symmetry than the crystal, so the fit averages the force constants over their domains, and misses the harmonic forces by 4.6%. Heat that the spins carry is left out, and so is their scattering of phonons. That scattering would lower the lattice's part, above all where the spins are disordered.", "The conductivity would be 5% higher without four-phonon scattering, and unchanged in the relaxation-time approximation.", "Our own correction for the longest sound waves, which phono3py's mesh samples poorly, gives 20% of the conductivity.", "The grains' walls are taken to scatter every phonon. The conductivity in grains includes 0.42 W/(m K) of tunnelling, which was calculated again with the walls' scattering added to the modes' widths.", "Tunnelling isn't calculated again for the mean values without four-phonon scattering and with one isotope of each element, but is held at 0.42 W/(m K).", "By the fitted force constants, the lowest optical mode at Γ is 69 cm⁻¹, with 99% of its kinetic energy on Yb; and the lowest mode of the waves that double the cell, at L, is 68 cm⁻¹, moving the atoms mostly across the wavevector, with 89% of its kinetic energy on Yb. A mode can be low because its atoms are heavy, so these shares needn't show which atom is held most loosely.", "The fitted force constants give no imaginary phonon.", "Its harmonic spectrum, by frozen waves, isn't settled, since in the runs for the forces the crystal didn't keep the energy or the gap with which it relaxed. So its stability isn't known, and the same may have spoilt the numbers here.", "The remaining notes are on the crystal's structure and ground state.", "The magnetic order is undecided, since the lowest states are too close to rank with confidence.", "The magnetic order is in doubt, since the runs that ranked the orders may have filled the orbitals differently.", "In its magnetic order, a distortion shifts atoms by up to 0.02 Å, which is averaged out in the structure that is given.", "With an open 4f shell on Yb, the crystal may really have a gap: in our tests r²SCAN left none in NaYbS₂, to which HSE06 gave 2.2 eV."]}, "run_times": {"this_property": ["Drawing of randomly displaced supercells: 2 s on 4 vCPUs (AMD EPYC).", "r²SCAN single point, 36 runs (spin-polarised): from 72 s (66 atoms, 24 k-points) to 10 min (110 atoms, 50 k-points) on 16 vCPUs (AMD EPYC), summing to 1.9 h.", "phono3py and FourPhonon, phonon Boltzmann transport with three-phonon scattering and randomly sampled four-phonon processes, after a fit of force constants to given forces (22 atoms, 343 three-phonon q-points): 2.1 min on 16 vCPUs (AMD EPYC).", "Together these used 31 vCPU-hours."]}}